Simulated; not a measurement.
{"material": "amorphous SiO₂/largely crystalline HfO₂ with an oxide layer of 75% Lu and 25% Ca", "family": "dipole layers between amorphous silica and largely crystalline hafnia", "design": {"dopant": "Ca", "codopant": "Lu", "share": 75}, "added_cations_1e14_per_cm2": {"Ca": 1.81, "Lu": 5.44}, "method": "Learned potentials made this structure. NEP89 quenched the two films, and PET-MAD relaxed them, and then, with every mass set to 25 u, melted the middle of the stack at 5000 K, held it at 3200 K for 4.5 ps, cooled it to 1400 K in 9 ps and then to 100 K, and relaxed it. r²SCAN at 500 eV (PAW, Γ point, dipole correction) then relaxed it for up to 12 steps, towards 0.12 eV/Å. Atoms tagged 0 stayed where the potentials put them, and those tagged 2 moved as one body. The undoped stacks' and crystalline oxides' values were calculated beforehand in the DFT code, with the same PAW files. A threshold shift is the vacuum step of a blank, which is the same stack with a layer of HfO₂, less this stack's.", "check_against_measurements": "This method missed its check: for six elements, differences between mean shifts were 0.32 V off, where 0.25 was allowed and predicting no change gives 0.44. That supports a large change's direction, and not its size. The other quantities are unchecked. No measured shift was compared for Ca. No measured shift was compared for Lu.", "limits": "There is no silicon channel, gate metal or fixed charge, and the layer was put at the interface by hand. The potentials have no explicit long-range electrostatics. PET-MAD's energies favour large dipoles more than r²SCAN's do, so it probably exaggerates differences between layers. The slab's free faces can set its gap. The melt's height is fixed by an assumed volume for each oxide, which the added thickness mostly repeats.", "note": "This is one small glass. Its step scatters from glass to glass by 0.6 to 1.2 V, depending on the layer, so only the mean of many is a prediction. A state's shares are as the DFT code divides it among the atoms, and another division would give other shares.", "zero_of_the_shifts": "The blank only adds HfO₂ to HfO₂, which should shift nothing, yet its vacuum step lies 0.26 ± 0.05 V from that of the stack with no layer, for an unknown cause. So the zero of these shifts is unsure by about that much, and those from the blank were mostly more negative than the measured ones.", "threshold_shift_of_all_cells_V": {"mean": -0.442, "standard_error": 0.078, "cells": 128, "mean_from_the_stack_with_no_layer": -0.178}, "r2SCAN": {"vacuum_step_hafnia_less_silica_eV": -0.835, "slab_gap_eV": 4.268, "highest_filled_state_shares": {"Si": 0.02, "O": 0.86, "Hf": 0.0, "Lu": 0.12, "Ca": 0.0}, "lowest_empty_state_shares": {"Si": 0.0, "O": 0.4, "Hf": 0.59, "Lu": 0.01, "Ca": 0.0}, "threshold_shift_V": -1.083, "largest_force_left_eV_per_angstrom": 0.038, "dopants": {"Ca": {"effective_coordination_number": 5.59, "oxygen_bond_angstrom": 2.415, "share_of_its_oxygens_on_Si": 0.42, "share_of_its_oxygens_on_Hf": 0.67}, "Lu": {"effective_coordination_number": 4.97, "oxygen_bond_angstrom": 2.186, "share_of_its_oxygens_on_Si": 0.48, "share_of_its_oxygens_on_Hf": 0.56}}, "Si_O_Si_bridges": 42, "oxygens_on_one_Si": 12, "O_O_bonds": 0}, "structure_from_the_learned_potentials": {"cell_angstrom": [10.5, 10.5, 29.0], "elements": "Si Si O O Si O Si O O O O O Si O O O Si O O O O Si O O Si O O O O O Si O O O O O O Si O O Si O O O Si O O O O O O Si O Si O O O Si O Si Si O Si Si Si Si Si O Si O Si O O O O Hf O Hf O O Hf O O Hf Hf Hf O Hf Hf O Hf O O O O O O O O Hf Hf O O O Hf Hf O Hf O O O O O Hf O O Hf Hf O O O Hf O O O O O Hf O O O Hf Hf O O O O Hf Hf Hf O O O O O Lu Lu Lu O O Lu Ca O O O Lu O O O O Ca Lu O", "tags": "1110110010101001010011110011100110001110111001110010000001111010000001102221222211111211211112222121222122122211211222111121112111222122112121211111111111111111111", "positions_angstrom": [[8.098, 7.404, 14.296], [0.587, 4.6, 11.635], [9.406, 7.625, 10.187], [8.092, 8.083, 7.862], [0.221, 2.897, 9.17], [8.688, 7.819, 12.854], [3.524, 4.917, 7.887], [3.116, 3.634, 6.943], [1.653, 9.914, 10.264], [4.098, 6.416, 5.396], [5.448, 1.941, 12.387], [0.769, 2.7, 5.966], [0.744, 9.904, 11.638], [2.774, 8.664, 6.366], [2.64, 6.227, 7.528], [7.788, 1.292, 9.671], [5.498, 5.743, 6.028], [0.445, 4.256, 10.035], [1.29, 6.825, 5.44], [4.812, 10.078, 5.96], [4.796, 4.718, 11.469], [3.346, 4.329, 10.999], [7.561, 5.831, 14.327], [4.073, 0.362, 10.8], [6.309, 0.128, 6.154], [5.06, 5.32, 7.534], [5.516, 9.333, 12.444], [4.233, 9.391, 14.836], [3.335, 4.638, 9.422], [6.863, 2.955, 7.597], [2.055, 2.389, 6.923], [5.409, 2.283, 9.647], [1.529, 0.036, 12.892], [10.346, 6.828, 7.781], [1.585, 2.335, 8.481], [8.13, 5.674, 8.875], [9.675, 10.228, 11.279], [5.602, 1.748, 14.004], [6.326, 0.326, 14.436], [6.619, 6.899, 5.972], [8.918, 1.154, 10.872], [10.242, 1.833, 10.228], [6.014, 7.056, 11.211], [3.594, 10.123, 8.395], [2.75, 7.057, 6.135], [0.194, 3.469, 12.692], [10.144, 5.862, 12.011], [3.854, 8.398, 10.43], [6.418, 1.572, 5.394], [9.166, 7.465, 5.54], [4.508, 4.936, 14.714], [3.431, 10.082, 6.788], [10.021, 4.987, 6.029], [7.791, 7.989, 6.254], [2.642, 0.963, 6.424], [6.151, 4.342, 5.42], [6.517, 0.387, 7.739], [5.662, 9.404, 14.064], [0.653, 8.287, 12.119], [3.232, 9.813, 9.937], [4.6, 1.833, 11.031], [9.66, 3.036, 7.95], [9.808, 7.417, 11.737], [9.029, 7.041, 8.701], [10.364, 6.546, 6.17], [6.956, 3.012, 5.964], [6.589, 1.735, 8.624], [8.534, 3.008, 5.567], [9.867, 3.431, 6.375], [8.379, 1.811, 12.195], [4.834, 8.043, 11.684], [7.341, 9.453, 5.701], [5.982, 7.396, 23.599], [8.374, 9.145, 21.592], [3.174, 0.395, 23.547], [0.234, 0.328, 16.815], [5.653, 2.146, 21.788], [9.791, 0.392, 22.077], [5.981, 0.396, 23.6], [3.124, 9.147, 21.59], [0.738, 3.64, 17.228], [9.182, 3.728, 15.492], [2.211, 7.078, 15.464], [3.095, 2.016, 19.421], [8.276, 5.432, 16.289], [7.125, 9.145, 23.177], [4.012, 7.334, 12.898], [8.472, 2.283, 19.438], [4.54, 7.396, 22.073], [4.142, 1.765, 14.716], [8.801, 9.145, 19.402], [7.047, 9.105, 18.734], [4.529, 5.574, 17.765], [5.653, 5.645, 21.787], [3.124, 2.147, 21.59], [0.732, 0.392, 23.603], [3.124, 5.649, 21.59], [9.16, 0.681, 15.679], [8.422, 3.896, 23.551], [5.633, 3.665, 18.194], [1.877, 5.643, 23.178], [5.981, 3.897, 23.601], [0.402, 9.144, 21.79], [3.228, 2.716, 11.22], [7.127, 5.645, 23.178], [1.877, 2.143, 23.178], [4.205, 3.903, 19.861], [7.126, 2.144, 23.178], [0.732, 3.894, 23.606], [3.172, 3.895, 23.546], [10.072, 9.244, 17.881], [1.956, 5.326, 17.775], [8.374, 2.147, 21.593], [3.125, 5.438, 15.95], [6.832, 4.1, 16.668], [3.174, 7.396, 23.549], [9.789, 7.393, 22.078], [4.541, 3.896, 22.073], [9.35, 0.508, 19.961], [9.636, 2.249, 17.723], [4.226, 0.363, 20.04], [3.128, 5.823, 19.353], [0.402, 5.643, 21.791], [2.108, 0.306, 18.504], [4.176, 9.158, 17.689], [9.469, 7.296, 19.939], [0.401, 2.144, 21.793], [8.581, 5.522, 19.451], [4.247, 2.225, 17.766], [2.009, 7.535, 19.162], [0.733, 7.393, 23.602], [1.878, 9.142, 23.177], [9.79, 3.893, 22.078], [1.55, 3.076, 18.935], [8.423, 7.396, 23.552], [8.423, 0.394, 23.55], [1.494, 1.849, 16.328], [3.106, 9.244, 19.359], [4.541, 0.397, 22.075], [8.009, 2.192, 16.188], [5.652, 9.146, 21.787], [7.043, 1.912, 18.004], [8.374, 5.648, 21.593], [7.117, 3.995, 19.542], [7.335, 4.689, 11.922], [8.52, 3.587, 13.193], [2.383, 8.631, 14.058], [5.698, 7.704, 18.132], [1.69, 4.192, 15.481], [6.834, 2.714, 14.485], [6.555, 5.298, 10.165], [1.883, 2.384, 13.99], [6.69, 8.217, 14.567], [9.769, 5.24, 17.681], [1.604, 9.767, 15.804], [3.45, 0.423, 16.428], [9.633, 3.87, 19.989], [9.081, 7.298, 15.58], [7.427, 6.343, 17.98], [2.15, 5.03, 11.812], [0.652, 7.345, 17.21], [5.628, 5.668, 13.175], [4.488, 7.378, 19.875]]}, "structure_after_r2SCAN": {"cell_angstrom": [10.5, 10.5, 29.0], "elements": "Si Si O O Si O Si O O O O O Si O O O Si O O O O Si O O Si O O O O O Si O O O O O O Si O O Si O O O Si O O O O O O Si O Si O O O Si O Si Si O Si Si Si Si Si O Si O Si O O O O Hf O Hf O O Hf O O Hf Hf Hf O Hf Hf O Hf O O O O O O O O Hf Hf O O O Hf Hf O Hf O O O O O Hf O O Hf Hf O O O Hf O O O O O Hf O O O Hf Hf O O O O Hf Hf Hf O O O O O Lu Lu Lu O O Lu Ca O O O Lu O O O O Ca Lu O", "tags": "1110110010101001010011110011100110001110111001110010000001111010000001102221222211111211211112222121222122122211211222111121112111222122112121211111111111111111111", "positions_angstrom": [[8.114, 7.391, 14.198], [0.598, 4.611, 11.573], [9.442, 7.628, 10.153], [8.092, 8.083, 7.862], [0.223, 2.899, 9.161], [8.668, 7.849, 12.759], [3.524, 4.917, 7.887], [3.116, 3.634, 6.943], [1.606, 9.824, 10.15], [4.098, 6.416, 5.396], [5.493, 1.871, 12.214], [0.769, 2.7, 5.966], [0.722, 9.873, 11.532], [2.774, 8.664, 6.366], [2.64, 6.227, 7.528], [7.773, 1.33, 9.67], [5.498, 5.743, 6.028], [0.448, 4.288, 9.974], [1.29, 6.825, 5.44], [4.812, 10.078, 5.96], [4.806, 4.577, 11.435], [3.337, 4.281, 10.981], [7.602, 5.811, 14.148], [3.981, 0.302, 10.819], [6.309, 0.128, 6.154], [5.06, 5.32, 7.534], [5.648, 9.209, 12.263], [4.233, 9.347, 14.573], [3.34, 4.624, 9.413], [6.863, 2.955, 7.597], [2.055, 2.389, 6.923], [5.322, 2.225, 9.555], [1.526, 0.037, 12.744], [10.346, 6.828, 7.781], [1.585, 2.335, 8.481], [8.13, 5.674, 8.875], [9.661, 10.172, 11.161], [5.621, 1.7, 13.826], [6.343, 0.275, 14.266], [6.619, 6.899, 5.972], [8.921, 1.115, 10.836], [10.234, 1.837, 10.217], [5.992, 6.939, 10.969], [3.594, 10.123, 8.395], [2.75, 7.057, 6.135], [0.204, 3.426, 12.553], [10.152, 5.856, 11.995], [3.834, 8.342, 10.335], [6.418, 1.572, 5.394], [9.166, 7.465, 5.54], [4.596, 4.861, 14.551], [3.431, 10.082, 6.788], [10.021, 4.987, 6.029], [7.791, 7.989, 6.254], [2.642, 0.963, 6.424], [6.151, 4.342, 5.42], [6.517, 0.387, 7.739], [5.697, 9.345, 13.884], [0.663, 8.265, 12.064], [3.195, 9.758, 9.9], [4.534, 1.777, 10.948], [9.66, 3.036, 7.95], [9.81, 7.403, 11.696], [9.029, 7.041, 8.701], [10.364, 6.546, 6.17], [6.956, 3.012, 5.964], [6.589, 1.735, 8.624], [8.534, 3.008, 5.567], [9.867, 3.431, 6.375], [8.404, 1.705, 12.193], [4.884, 7.955, 11.517], [7.341, 9.453, 5.701], [5.998, 7.273, 23.299], [8.391, 9.022, 21.292], [3.191, 0.272, 23.246], [0.24, 0.19, 16.55], [5.669, 2.023, 21.488], [9.808, 0.269, 21.777], [5.998, 0.273, 23.299], [3.141, 9.024, 21.289], [0.756, 3.509, 16.935], [9.231, 3.614, 15.258], [2.235, 6.949, 15.224], [3.111, 1.891, 19.135], [8.327, 5.309, 16.064], [7.142, 9.022, 22.876], [4.08, 7.256, 12.746], [8.489, 2.156, 19.158], [4.556, 7.273, 21.772], [4.155, 1.705, 14.505], [8.801, 9.018, 19.118], [7.059, 8.988, 18.419], [4.568, 5.456, 17.489], [5.669, 5.522, 21.487], [3.14, 2.024, 21.29], [0.749, 0.269, 23.302], [3.14, 5.526, 21.29], [9.157, 0.518, 15.425], [8.439, 3.774, 23.251], [5.662, 3.531, 17.923], [1.894, 5.52, 22.877], [5.998, 3.774, 23.301], [0.419, 9.021, 21.489], [3.166, 2.667, 11.176], [7.143, 5.522, 22.877], [1.894, 2.02, 22.877], [4.226, 3.776, 19.571], [7.143, 2.022, 22.877], [0.748, 3.771, 23.305], [3.189, 3.772, 23.245], [10.096, 9.119, 17.631], [1.983, 5.186, 17.52], [8.39, 2.024, 21.293], [3.142, 5.312, 15.719], [6.905, 3.985, 16.45], [3.19, 7.273, 23.248], [9.806, 7.27, 21.777], [4.557, 3.774, 21.773], [9.366, 0.381, 19.663], [9.641, 2.123, 17.437], [4.26, 0.241, 19.74], [3.175, 5.709, 19.072], [0.418, 5.52, 21.49], [2.128, 0.176, 18.228], [4.193, 9.047, 17.376], [9.486, 7.174, 19.649], [0.418, 2.021, 21.492], [8.603, 5.398, 19.176], [4.265, 2.099, 17.482], [2.057, 7.413, 18.893], [0.75, 7.27, 23.302], [1.895, 9.019, 22.876], [9.806, 3.77, 21.778], [1.558, 2.913, 18.632], [8.439, 7.273, 23.252], [8.44, 0.271, 23.25], [1.499, 1.707, 16.044], [3.15, 9.127, 19.062], [4.558, 0.274, 21.774], [8.038, 2.045, 15.942], [5.669, 9.023, 21.486], [7.051, 1.768, 17.734], [8.39, 5.525, 21.292], [7.135, 3.864, 19.276], [7.358, 4.62, 11.75], [8.548, 3.554, 13.045], [2.388, 8.509, 13.848], [5.718, 7.589, 17.778], [1.736, 4.061, 15.21], [6.842, 2.669, 14.293], [6.503, 5.135, 9.993], [1.879, 2.245, 13.732], [6.691, 8.173, 14.507], [9.815, 5.119, 17.433], [1.604, 9.614, 15.565], [3.444, 0.332, 16.17], [9.653, 3.742, 19.693], [9.132, 7.236, 15.435], [7.458, 6.232, 17.718], [2.161, 5.031, 11.774], [0.683, 7.235, 16.975], [5.69, 5.621, 13.028], [4.543, 7.268, 19.565]]}, "run_times": ["melt and quench of 2 cells with the learned potential PET-MAD, 64 runs (163 atoms): 2,431 to 6,362 s each on 4 vCPUs (AMD EPYC, Intel Xeon).", "r²SCAN relaxation, 128 runs (163 atoms): 152 to 1,458 s each on 16 vCPUs (AMD EPYC, Intel Xeon).", "HSE06 single point, 4 runs (163 atoms): 861 to 1,273 s each on 16 vCPUs (AMD EPYC, Intel Xeon)."]}